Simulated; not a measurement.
{"formula": "C18H26N4O12Zn", "space_group": "P-1", "property": "relaxed structure and formation energy", "method": {"name": "r²SCAN+rVV10", "program": "dft", "known_error": "On molecular and organic crystals with hydrogen in our tests, none with a Hubbard U, it put 14 formation energies 0.1 eV per atom below their measured enthalpies, and made volumes 5% too small, on average. Its competing phases and elements may have used one too. Put on one zero, their energies agreed within 0.13 meV per atom in nine of ten, but about one magnetic run in fifty ended in another state."}, "notes": ["The hull is built from a list of measured and predicted phases of these elements, in the same method. Most of those were relaxed by a learned potential and then loosely by DFT, which in a few left the potential's cell as it was.", "The formation energy leaves out zero-point energy, which matters with so much hydrogen, and in our tests those of compounds rich in N–H bonds lay 0.06 to 0.19 eV per atom below their measured enthalpies.", "An organic compound can lie far above the hull and still keep, since its bonds change only over high barriers.", "The groups are judged by their atoms' distances, and leave out bonds to metals.", "A label such as N1 counts that element's sites, in the structure's order.", "The formation energy is relative to N₂ molecules, H₂ molecules, hcp Zn, graphite and O₂ molecules.", "Our list of phases has no other structure of this formula, so none was compared.", "The gap in r²SCAN+rVV10 is typically 20 to 30% too narrow, by our tests."], "values": {"formation_energy_eV_per_atom": -0.547, "energy_above_hull_meV_per_atom": 141, "cohesive_energy_eV_per_atom": 4.72, "band_gap_eV": 3.12, "gap_is_direct": true, "least_direct_gap_eV": 3.12, "density_g_per_cm3": 1.81, "volume_Å3_per_atom": 8.38, "magnetic_order": "none", "covalent_groups_of_non_metals_per_formula_unit": {"C4H12N2": 1, "C7H3NO4": 2, "H2O": 4}, "dimensions_of_bonding": 1, "is_polar": false, "nearest_neighbours_Å": {"H–O": 0.98, "N–H": 1.04, "H–C": 1.08, "C–O": 1.24, "N–C": 1.33, "C–C": 1.38, "N–Zn": 2.04}, "neighbours": {"N1": "2 H at 1.04 and 1.06 Å (107° apart) and 2 C at 1.49 Å (C–N–C 110°)", "N2": "2 C at 1.33 and 1.34 Å (120° apart) and 1 Zn at 2.04 Å", "H1 and H12": "1 O at 0.98 Å, facing 1 O at 1.72 to 1.75 Å (O–H···O 169 to 171°)", "H2, H4, H5, H7, H8, H9 and H13": "1 C at 1.08 to 1.09 Å", "H3": "1 N at 1.04 Å, facing 1 O at 1.96 Å (N–H···O 171°)", "H6 and H11": "1 O at 0.98 Å, facing 1 O at 1.82 to 1.83 Å (O–H···O 168 to 175°)", "H10": "1 N at 1.06 Å, facing 1 O at 1.66 Å (N–H···O 173°)", "Zn": "2 N at 2.04 Å and 4 O (2 at 2.07 and 2 at 2.28 Å) [ZnN₂O₄ octahedron, uneven bonds, angles 81 to 99°]", "C1 and C3": "2 H at 1.08 to 1.09 Å (109° apart), 1 N at 1.49 Å and 1 C at 1.51 Å (N–C–C 110°)", "C2 and C7": "2 O at 1.24 to 1.28 Å (124 to 125° apart) and 1 C at 1.51 Å", "C4 and C9": "1 H at 1.08 Å and 2 C at 1.38 to 1.39 Å (C–C–C 119 to 120°)", "C5": "1 H at 1.08 Å, 1 N at 1.33 Å and 1 C at 1.39 Å (N–C–C 122°)", "C6": "3 C (2 at 1.39 and 1 at 1.51 Å)", "C8": "1 N at 1.34 Å and 2 C at 1.39 and 1.51 Å", "O1 and O4": "1 C at 1.26 to 1.28 Å and 1 Zn at 2.07 to 2.28 Å (C–O–Zn 114 to 137°)", "O2 and O6": "1 C at 1.24 to 1.26 Å", "O3 and O5": "2 H at 0.98 Å (106 to 107° apart)"}, "lowest_mixture_of_other_formulas": [{"formula": "(NH4)2CO3·H2O", "space_group": "Pnma", "share_of_atoms": 0.557, "formation_energy_eV_per_atom": -0.855, "structure_is_from": "OQMD"}, {"formula": "C", "share_of_atoms": 0.262}, {"formula": "H2O", "space_group": "R-3", "share_of_atoms": 0.147, "formation_energy_eV_per_atom": -1.067, "structure_is_from": "the Materials Project"}, {"formula": "ZnO", "space_group": "P6_3mc", "share_of_atoms": 0.033, "formation_energy_eV_per_atom": -1.665, "structure_is_from": "the Materials Project"}], "energy_above_that_mixture_meV_per_atom": 141}, "structure": {"cell": {"a": 6.577, "b": 8.204, "c": 10.206, "alpha": 78.91, "beta": 80.72, "gamma": 72}, "sites": [["N", "2i", 0.1717, 0.8733, 0.567], ["N", "2i", 0.288, 0.8209, 0.0326], ["H", "2i", 0.0607, 0.4959, 0.6881], ["H", "2i", 0.0676, 0.6914, 0.4939], ["H", "2i", 0.0968, 0.8503, 0.6635], ["H", "2i", 0.1561, 0.8467, 0.3704], ["H", "2i", 0.1392, 0.4768, 0.9383], ["H", "2i", 0.1766, 0.2967, 0.7231], ["H", "2i", 0.1913, 0.674, 0.2049], ["H", "2i", 0.2476, 0.0894, 0.6052], ["H", "2i", 0.2565, 0.0738, 0.4335], ["H", "2i", 0.3326, 0.7941, 0.5664], ["H", "2i", 0.3321, 0.3362, 0.3634], ["H", "2i", 0.3354, 0.3707, 0.5086], ["H", "2i", 0.4383, 0.5189, 0.7656], ["Zn", "1a", 0, 0, 0], ["C", "2i", 0.0632, 0.8271, 0.4679], ["C", "2i", 0.1613, 0.2413, 0.1638], ["C", "2i", 0.1666, 0.0594, 0.5323], ["C", "2i", 0.301, 0.3926, 0.9481], ["C", "2i", 0.3276, 0.6905, 0.1338], ["C", "2i", 0.3422, 0.2584, 0.056], ["C", "2i", 0.3869, 0.0033, 0.8314], ["C", "2i", 0.4478, 0.8482, 0.9393], ["C", "2i", 0.4662, 0.4186, 0.8519], ["O", "2i", 0.0342, 0.1603, 0.1498], ["O", "2i", 0.1385, 0.3252, 0.259], ["O", "2i", 0.1513, 0.394, 0.6496], ["O", "2i", 0.1911, 0.0977, 0.8429], ["O", "2i", 0.4261, 0.3481, 0.4237], ["O", "2i", 0.4736, 0.9699, 0.2598]], "relaxed_in": "r²SCAN+rVV10", "before_relaxation": {"source": "a measured one from the Crystallography Open Database", "space_group": "P-1", "cell": {"a": 6.654, "b": 8.417, "c": 10.34, "alpha": 78.49, "beta": 79.52, "gamma": 71.28}, "sites": [["N", "2i", 0.1681, 0.8737, 0.5668], ["N", "2i", 0.2888, 0.8223, 0.031], ["H", "2i", 0.073, 0.4798, 0.6826], ["H", "2i", 0.075, 0.7138, 0.4828], ["H", "2i", 0.1003, 0.8482, 0.6465], ["H", "2i", 0.1517, 0.8512, 0.3768], ["H", "2i", 0.1634, 0.4613, 0.9451], ["H", "2i", 0.1794, 0.3169, 0.716], ["H", "2i", 0.2139, 0.6746, 0.1933], ["H", "2i", 0.2215, 0.0831, 0.6067], ["H", "2i", 0.242, 0.0797, 0.4534], ["H", "2i", 0.3041, 0.8106, 0.5687], ["H", "2i", 0.3478, 0.3191, 0.3678], ["H", "2i", 0.35, 0.3774, 0.4871], ["H", "2i", 0.443, 0.5034, 0.7851], ["Zn", "1a", 0, 0, 0], ["C", "2i", 0.0706, 0.8324, 0.4634], ["C", "2i", 0.1566, 0.2382, 0.1634], ["C", "2i", 0.1594, 0.0568, 0.5387], ["C", "2i", 0.3017, 0.3895, 0.9515], ["C", "2i", 0.3272, 0.6926, 0.1309], ["C", "2i", 0.3406, 0.2559, 0.0573], ["C", "2i", 0.3888, 0.0027, 0.8322], ["C", "2i", 0.4503, 0.8493, 0.9387], ["C", "2i", 0.468, 0.4154, 0.8562], ["O", "2i", 0.036, 0.1568, 0.148], ["O", "2i", 0.1274, 0.3188, 0.2589], ["O", "2i", 0.1499, 0.3924, 0.6485], ["O", "2i", 0.1935, 0.0948, 0.8456], ["O", "2i", 0.4226, 0.3398, 0.4172], ["O", "2i", 0.4726, 0.9713, 0.2595]]}}, "measured": ["Measured at 100 K: a = 6.654 Å, b = 8.417 Å, c = 10.340 Å, α = 78.49°, β = 79.52° and γ = 71.28° (Aghabozorg et al., Acta Crystallographica E, 2007; COD 2215625). The relaxed volume is 4.2% smaller. In the measured cell, the relaxed fractional coordinates put every atom but H within 0.12 Å of its measured place, and every H within 0.23 Å. A measured place of H is often rough, above all where it was found with X-rays, which hardly see H and put it too near the atom that it is bonded to."], "notes_on_the_results": {"notes": ["DFT reaches this structure both by itself and after a learned potential has taken the relaxation's first steps. No distortion of lower symmetry was looked for, except any that an order of spins or orbitals brings, so the crystal may be unstable against one.", "The strongest bonds, judged by their lengths, form chains and separate C₄H₁₂N₂ and H₂O groups, and the shortest contact between those is H–O at 1.66 Å. Between atoms other than H it is O–O at 2.70 Å.", "No moments survive from a start with parallel spins.", "The band gap is direct, at the zone-boundary point k = (0.5, 0.5, 0). The valence bands are as high at the zone-boundary point k = (0.5, 0.5, 0.5), to within 0.01 eV. The conduction bands are as low at a point near k = (0.4, 0.6, −0.06), to within 0.01 eV. Here k is in the reciprocal axes of the conventional cell."]}, "run_times": {"relaxation_and_ground_state": ["The learned potential PET-MAD, first guess at the structure, which DFT may not use (61 atoms): 22 s on 4 vCPUs (Intel Xeon).", "r²SCAN+rVV10 single point, 2 runs (61 atoms, 18 k-points, spin-polarised): 13 s each on 16 vCPUs (AMD EPYC).", "r²SCAN+rVV10 relaxation, 4 runs (61 atoms): from 18 s (12 k-points, 8 steps) to 47 s (18 k-points, 14 steps) on 16 vCPUs (AMD EPYC), summing to 2.0 min.", "r²SCAN+rVV10 single point with band energies, 3 runs (61 atoms, 18 k-points): from 14 s (bands at 15 k-points) to 24 s (bands at 88 k-points) on 16 vCPUs (AMD EPYC), summing to 56 s.", "Together these used 55 vCPU-minutes."]}}